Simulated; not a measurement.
{"formula": "Y3Mg3CuAgGa", "space_group": "P-6", "property": "orbital make-up of the electronic states", "method": {"name": "r²SCAN, with Löwdin's projections of the states", "program": "our DFT code", "known_error": "In our tests on 61 crystals, our DFT code and VASP agreed within 0.05 eV on a centre and 1 point on a share nine times in ten, but another choice of orbitals often changes a share by 10 to 60% of itself, and typically moves a centre by 0.1 eV, or by 0.3 for an early metal's d and 0.7 for a metal's p."}, "notes": ["Our DFT code projects the states on free atoms' orbitals, made orthogonal by Löwdin's method, and our own script averages over energy, so counts and shares are approximate.", "A shell's centre is the mean energy of the middle 80% of its filled states, over all its element's atoms, and its marks are the means around their 10% and 90% points. Its count includes its share of the bonds, so a formally empty shell has one too.", "Energies are from the Fermi level, and states are counted down to −12 eV, or −17 for Y 4d, Ga 4s and Ga 4p. A shell may have gaps between its marks, so its centre is a mean and needn't be a level. Weight in a distant band can pull a mark far out, and the centre too.", "Densities of states are of both spins, and are converged to about 5%, except beside narrow peaks and in dips. Those at the Fermi level are averaged over about 0.1 eV, so beside a steep edge they take in its tail.", "The rest of the states lies in shells that aren't named, such as most elements' outer s, or in no orbital, as between the atoms. Most metals' empty p shells aren't projected on, so their neighbours' counts and shares take in part of that weight.", "The d shell of Y is wide enough to take in part of the neighbours' states, so its weight in the filled states and at the Fermi level can be too high."], "structure": {"cell": {"a": 7.364, "c": 4.308}, "sites": [["Y", "3j", 0.4152, 0.0096, 0], ["Mg", "3k", 0.2392, 0.2384, 0.5], ["Cu", "1a", 0, 0, 0], ["Ag", "1d", "1/3", "2/3", 0.5], ["Ga", "1f", "2/3", "1/3", 0.5]], "relaxed_in": "r²SCAN", "starting_structure": "a calculated one from the Open Quantum Materials Database"}, "values": {"filled_shells": {"Y 4d": {"electrons_per_atom": 2.2, "centre_eV": -1.52, "lower_mark_eV": -4.6, "upper_mark_eV": -0.2}, "Cu 3d": {"electrons_per_atom": 9.8, "centre_eV": -3.07, "lower_mark_eV": -3.3, "upper_mark_eV": -2.7}, "Ag 4d": {"electrons_per_atom": 9.8, "centre_eV": -5.25, "lower_mark_eV": -5.4, "upper_mark_eV": -5.0}, "Ga 4s": {"electrons_per_atom": 1.3, "centre_eV": -6.21, "lower_mark_eV": -7.1, "upper_mark_eV": -3.4}, "Ga 4p": {"electrons_per_atom": 3.1, "centre_eV": -1.58, "lower_mark_eV": -3.7, "upper_mark_eV": -0.3}}, "states_at_the_fermi_level_per_eV_per_atom": 0.69, "mean_states_per_eV_per_atom_in_ranges_from_the_fermi_level": {"−1.5 to 0 eV": 0.63, "−0.3 to 0 eV": 0.83, "0 to 0.3 eV": 0.61, "0 to 1.5 eV": 0.6}, "shares_at_the_fermi_level_percent": {"Y 4d": 60, "Ga 4p": 6, "Cu 3d": 1, "Ag 4d": 1, "Ga 4s": 1, "the rest": 31}, "states_at_the_fermi_level_per_eV_per_atom_of_its_element": {"Y 4d": 1.25, "Cu 3d": 0.081, "Ag 4d": 0.051, "Ga 4s": 0.036, "Ga 4p": 0.38}}, "ground_state": {"method": "r²SCAN", "program": "our DFT code", "energy_above_hull_meV_per_atom": 13, "magnetic_order": "none"}, "notes_on_the_results": {"notes": ["Within 1.5 eV of the Fermi level the density of states, per eV and atom and averaged over about 0.1 eV, is highest (1.11) at +1.45 eV. Within 1.5 eV of the Fermi level it is lowest (0.33) at +0.80 eV."]}, "run_times": {"this_property": ["Our DFT code, r²SCAN single point with density of states (9 atoms, 288 k-points, 1,815-point k-mesh for the density of states): 29 s on 16 vCPUs (AMD EPYC)."]}}